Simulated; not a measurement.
{"material": "amorphous Al₀.₈Hf₀.₂O₁.₆ on GaN", "family": "amorphous insulators on GaN and silicon carbide", "design": {"channel": "GaN", "host": "Al", "guest": "Hf", "share": 0.2, "nitrogen": 0}, "what": "one periodic stack of amorphous Al₀.₈Hf₀.₂O₁.₆ and GaN(0001), with two interfaces", "formula": "Al36Ga120Hf9H18N120O81", "method": "Quenched from the melt with the learned potential PET-MAD, and partly relaxed in r²SCAN with the channel's inner planes held. The barriers use this stack's line-up, HSE06 edges for the channel, and dielectric-dependent PBE0 edges for the vibrating glass. The channel is two mirrored halves, whose backs are capped with hydrogen and face each other across a gap.", "check_against_measurements": {"summary": "Barriers for holes were compared with 18 photoemission values from three groups, mostly of simple oxides on GaN. A change of insulator within one group's values was 0.63 eV off, against 1.03 eV for predicting no change, but among the metal oxides alone it was hardly better than predicting no change. Barriers for electrons failed the same check (1.6 eV off, no better than no change), and oxynitrides, the interface's own dipole and the other properties are unchecked.", "properties": {"barrier for holes": {"bar": "missed, with an error in a change of 0.63 eV, where 0.5 was allowed and predicting no change gives 1.03", "least_change_taken_as_resolved": "0.65 eV"}}, "failed": {"barrier for electrons": "an error in a change of 1.63 eV, against a bar of 0.50 and 1.60 for predicting no change"}}, "known_limit": "Against 12 measured cases on GaN and SiC, ten of this method's conduction edges were within about 0.8 eV, as often high as low. MgO's was about 3 eV too low, and that of an oxide of Al and Ti 1.5 eV too high. So a change in the barrier for electrons between insulators was no better than predicting none.", "caveats": ["By our own rule, a cell is partly crystallised if its cations' strongest Bragg peak is over half a perfect crystal's. Glassy ones have 0.15 to 0.4 of it, and some lie between.", "The hybrid's gaps of these glasses can miss those of real films by about 2 eV either way. Silica's is 9.9 eV against a measured 8.9 (Afanas'ev and Stesmans, 2000), and MgO's barriers on GaN are 2.3 eV for holes and 0.1 for electrons, against a measured 1.2 and 2.8 (Supardan and colleagues, 2019)."], "against_photoemission": "This very pair wasn't compared. In the check's Al₂O₃ on GaN, the insulator's conduction edge over the channel's valence edge is 0.13 eV above the median of 3 series of measurements (whose values span 0.8 eV), and the barrier for holes is within 0.1 eV of the median of 2 series of measurements (whose values span 0.8 eV). This design may miss by another amount.", "quench_ps": 13.8, "partly_crystallised": false, "strongest_bragg_peak_of_the_cations": 0.286, "barriers_ev": {"electrons": 2.405, "holes": 1.523}, "r2scan_gap_at_one_k_point_ev": 1.698, "largest_force_left_ev_angstrom": 0.076, "structure_from_learned_potential": {"lattice_angstrom": [[9.567, 5.524, 0.0], [-9.567, 5.524, 0.0], [0.0, 0.0, 44.925]], "sites_fractional": [["Ga", 0.9995, 0.4995, 0.6203], ["Ga", 0.165, 0.8302, 0.6245], ["Ga", 0.0064, 0.0042, 0.6281], ["Ga", 0.1697, 0.3326, 0.6236], ["Ga", 0.3263, 0.665, 0.6251], ["Ga", 0.3396, 0.169, 0.6242], ["Ga", 0.5025, 0.5007, 0.624], ["Ga", 0.6614, 0.8256, 0.6258], ["Ga", 0.4977, 0.9941, 0.6225], ["Ga", 0.6674, 0.3337, 0.6227], ["Ga", 0.8371, 0.6728, 0.6229], ["Ga", 0.8369, 0.1715, 0.6252], ["N", 0.1661, 0.6677, 0.6085], ["N", 0.3319, 0.9985, 0.6104], ["N", 0.1704, 0.1661, 0.6111], ["N", 0.3345, 0.5016, 0.6113], ["N", 0.4984, 0.828, 0.6099], ["N", 0.5017, 0.3346, 0.6092], ["N", 0.6671, 0.6665, 0.6093], ["N", 0.834, 0.9991, 0.6143], ["N", 0.667, 0.164, 0.6105], ["N", 0.8325, 0.5024, 0.6096], ["N", 0.0047, 0.8409, 0.6102], ["N", 0.0024, 0.3313, 0.6089], ["Ga", 0.1677, 0.6678, 0.5659], ["Ga", 0.3326, 0.9997, 0.5667], ["Ga", 0.1668, 0.1659, 0.5671], ["Ga", 0.3337, 0.5007, 0.5671], ["Ga", 0.4999, 0.832, 0.5667], ["Ga", 0.4999, 0.3336, 0.5662], ["Ga", 0.6665, 0.6668, 0.5664], ["Ga", 0.8337, 0.9994, 0.5682], ["Ga", 0.667, 0.1662, 0.5666], ["Ga", 0.8328, 0.5007, 0.5661], ["Ga", 0.0012, 0.8352, 0.5669], ["Ga", 0.0003, 0.3324, 0.566], ["N", 0.0, 0.5, 0.5525], ["N", 0.1667, 0.8333, 0.5525], ["N", 0.0, 0.0, 0.5525], ["N", 0.1667, 0.3333, 0.5525], ["N", 0.3333, 0.6667, 0.5525], ["N", 0.3333, 0.1667, 0.5525], ["N", 0.5, 0.5, 0.5525], ["N", 0.6667, 0.8333, 0.5525], ["N", 0.5, 0.0, 0.5525], ["N", 0.6667, 0.3333, 0.5525], ["N", 0.8333, 0.6667, 0.5525], ["N", 0.8333, 0.1667, 0.5525], ["Ga", 0.0, 0.5, 0.5089], ["Ga", 0.1667, 0.8333, 0.5089], ["Ga", 0.0, 0.0, 0.5089], ["Ga", 0.1667, 0.3333, 0.5089], ["Ga", 0.3333, 0.6667, 0.5089], ["Ga", 0.3333, 0.1667, 0.5089], ["Ga", 0.5, 0.5, 0.5089], ["Ga", 0.6667, 0.8333, 0.5089], ["Ga", 0.5, 0.0, 0.5089], ["Ga", 0.6667, 0.3333, 0.5089], ["Ga", 0.8333, 0.6667, 0.5089], ["Ga", 0.8333, 0.1667, 0.5089], ["N", 0.1667, 0.6667, 0.4947], ["N", 0.3333, 1.0, 0.4947], ["N", 0.1667, 0.1667, 0.4947], ["N", 0.3333, 0.5, 0.4947], ["N", 0.5, 0.8333, 0.4947], ["N", 0.5, 0.3333, 0.4947], ["N", 0.6667, 0.6667, 0.4947], ["N", 0.8333, 1.0, 0.4947], ["N", 0.6667, 0.1667, 0.4947], ["N", 0.8333, 0.5, 0.4947], ["N", 0.0, 0.8333, 0.4947], ["N", 1.0, 0.3333, 0.4947], ["Ga", 0.1667, 0.6667, 0.4511], ["Ga", 0.3333, 1.0, 0.4511], ["Ga", 0.1667, 0.1667, 0.4511], ["Ga", 0.3333, 0.5, 0.4511], ["Ga", 0.5, 0.8333, 0.4511], ["Ga", 0.5, 0.3333, 0.4511], ["Ga", 0.6667, 0.6667, 0.4511], ["Ga", 0.8333, 1.0, 0.4511], ["Ga", 0.6667, 0.1667, 0.4511], ["Ga", 0.8333, 0.5, 0.4511], ["Ga", 0.0, 0.8333, 0.4511], ["Ga", 1.0, 0.3333, 0.4511], ["N", 0.0, 0.5, 0.4369], ["N", 0.1667, 0.8333, 0.4369], ["N", 0.0, 0.0, 0.4369], ["N", 0.1667, 0.3333, 0.4369], ["N", 0.3333, 0.6667, 0.4369], ["N", 0.3333, 0.1667, 0.4369], ["N", 0.5, 0.5, 0.4369], ["N", 0.6667, 0.8333, 0.4369], ["N", 0.5, 0.0, 0.4369], ["N", 0.6667, 0.3333, 0.4369], ["N", 0.8333, 0.6667, 0.4369], ["N", 0.8333, 0.1667, 0.4369], ["Ga", 0.0, 0.5, 0.3933], ["Ga", 0.1667, 0.8333, 0.3933], ["Ga", 0.0, 0.0, 0.3933], ["Ga", 0.1667, 0.3333, 0.3933], ["Ga", 0.3333, 0.6667, 0.3933], ["Ga", 0.3333, 0.1667, 0.3933], ["Ga", 0.5, 0.5, 0.3933], ["Ga", 0.6667, 0.8333, 0.3933], ["Ga", 0.5, 0.0, 0.3933], ["Ga", 0.6667, 0.3333, 0.3933], ["Ga", 0.8333, 0.6667, 0.3933], ["Ga", 0.8333, 0.1667, 0.3933], ["N", 0.1667, 0.6667, 0.3791], ["N", 0.3333, 1.0, 0.3791], ["N", 0.1667, 0.1667, 0.3791], ["N", 0.3333, 0.5, 0.3791], ["N", 0.5, 0.8333, 0.3791], ["N", 0.5, 0.3333, 0.3791], ["N", 0.6667, 0.6667, 0.3791], ["N", 0.8333, 1.0, 0.3791], ["N", 0.6667, 0.1667, 0.3791], ["N", 0.8333, 0.5, 0.3791], ["N", 0.0, 0.8333, 0.3791], ["N", 1.0, 0.3333, 0.3791], ["H", 0.3333, 1.0, 0.3563], ["H", 0.1667, 0.1667, 0.3563], ["H", 0.3333, 0.5, 0.3563], ["H", 0.5, 0.8333, 0.3563], ["H", 0.6667, 0.6667, 0.3563], ["H", 0.6667, 0.1667, 0.3563], ["H", 0.8333, 0.5, 0.3563], ["H", 0.0, 0.8333, 0.3563], ["H", 1.0, 0.3333, 0.3563], ["Ga", 0.0043, 0.507, 0.001], ["Ga", 0.1743, 0.8409, 0.9982], ["Ga", 0.0038, 0.0019, 0.9989], ["Ga", 0.1707, 0.3403, 0.0019], ["Ga", 0.3368, 0.6702, 0.0009], ["Ga", 0.3411, 0.1762, 0.0011], ["Ga", 0.5024, 0.5077, 0.0018], ["Ga", 0.6709, 0.8333, 0.0], ["Ga", 0.507, 0.0006, 0.9983], ["Ga", 0.6732, 0.3342, 0.0004], ["Ga", 0.8288, 0.664, 0.9995], ["Ga", 0.835, 0.1706, 0.0004], ["N", 0.1709, 0.6739, 0.0144], ["N", 0.3409, 0.0069, 0.0127], ["N", 0.1696, 0.1701, 0.0139], ["N", 0.3332, 0.5038, 0.016], ["N", 0.5039, 0.8348, 0.0142], ["N", 0.5074, 0.3408, 0.0145], ["N", 0.6682, 0.671, 0.0165], ["N", 0.8381, 0.0038, 0.0133], ["N", 0.6681, 0.1654, 0.015], ["N", 0.8367, 0.5006, 0.0146], ["N", 0.0033, 0.8345, 0.0124], ["N", 0.0022, 0.3374, 0.0145], ["Ga", 0.1674, 0.6679, 0.0577], ["Ga", 0.3346, 0.0004, 0.057], ["Ga", 0.1667, 0.1667, 0.0577], ["Ga", 0.3336, 0.5009, 0.0586], ["Ga", 0.5009, 0.8337, 0.0575], ["Ga", 0.5016, 0.3347, 0.0579], ["Ga", 0.6671, 0.6675, 0.0585], ["Ga", 0.8338, 0.0003, 0.0573], ["Ga", 0.6664, 0.166, 0.0579], ["Ga", 0.8335, 0.5001, 0.0578], ["Ga", 0.0004, 0.8331, 0.0567], ["Ga", 1.0, 0.3338, 0.058], ["N", 0.0, 0.5, 0.0721], ["N", 0.1667, 0.8333, 0.0721], ["N", 0.0, 0.0, 0.0721], ["N", 0.1667, 0.3333, 0.0721], ["N", 0.3333, 0.6667, 0.0721], ["N", 0.3333, 0.1667, 0.0721], ["N", 0.5, 0.5, 0.0721], ["N", 0.6667, 0.8333, 0.0721], ["N", 0.5, 0.0, 0.0721], ["N", 0.6667, 0.3333, 0.0721], ["N", 0.8333, 0.6667, 0.0721], ["N", 0.8333, 0.1667, 0.0721], ["Ga", 0.0, 0.5, 0.1156], ["Ga", 0.1667, 0.8333, 0.1156], ["Ga", 0.0, 0.0, 0.1156], ["Ga", 0.1667, 0.3333, 0.1156], ["Ga", 0.3333, 0.6667, 0.1156], ["Ga", 0.3333, 0.1667, 0.1156], ["Ga", 0.5, 0.5, 0.1156], ["Ga", 0.6667, 0.8333, 0.1156], ["Ga", 0.5, 0.0, 0.1156], ["Ga", 0.6667, 0.3333, 0.1156], ["Ga", 0.8333, 0.6667, 0.1156], ["Ga", 0.8333, 0.1667, 0.1156], ["N", 0.1667, 0.6667, 0.1299], ["N", 0.3333, 1.0, 0.1299], ["N", 0.1667, 0.1667, 0.1299], ["N", 0.3333, 0.5, 0.1299], ["N", 0.5, 0.8333, 0.1299], ["N", 0.5, 0.3333, 0.1299], ["N", 0.6667, 0.6667, 0.1299], ["N", 0.8333, 1.0, 0.1299], ["N", 0.6667, 0.1667, 0.1299], ["N", 0.8333, 0.5, 0.1299], ["N", 0.0, 0.8333, 0.1299], ["N", 1.0, 0.3333, 0.1299], ["Ga", 0.1667, 0.6667, 0.1734], ["Ga", 0.3333, 1.0, 0.1734], ["Ga", 0.1667, 0.1667, 0.1734], ["Ga", 0.3333, 0.5, 0.1734], ["Ga", 0.5, 0.8333, 0.1734], ["Ga", 0.5, 0.3333, 0.1734], ["Ga", 0.6667, 0.6667, 0.1734], ["Ga", 0.8333, 1.0, 0.1734], ["Ga", 0.6667, 0.1667, 0.1734], ["Ga", 0.8333, 0.5, 0.1734], ["Ga", 0.0, 0.8333, 0.1734], ["Ga", 1.0, 0.3333, 0.1734], ["N", 0.0, 0.5, 0.1877], ["N", 0.1667, 0.8333, 0.1877], ["N", 0.0, 0.0, 0.1877], ["N", 0.1667, 0.3333, 0.1877], ["N", 0.3333, 0.6667, 0.1877], ["N", 0.3333, 0.1667, 0.1877], ["N", 0.5, 0.5, 0.1877], ["N", 0.6667, 0.8333, 0.1877], ["N", 0.5, 0.0, 0.1877], ["N", 0.6667, 0.3333, 0.1877], ["N", 0.8333, 0.6667, 0.1877], ["N", 0.8333, 0.1667, 0.1877], ["Ga", 0.0, 0.5, 0.2312], ["Ga", 0.1667, 0.8333, 0.2312], ["Ga", 0.0, 0.0, 0.2312], ["Ga", 0.1667, 0.3333, 0.2312], ["Ga", 0.3333, 0.6667, 0.2312], ["Ga", 0.3333, 0.1667, 0.2312], ["Ga", 0.5, 0.5, 0.2312], ["Ga", 0.6667, 0.8333, 0.2312], ["Ga", 0.5, 0.0, 0.2312], ["Ga", 0.6667, 0.3333, 0.2312], ["Ga", 0.8333, 0.6667, 0.2312], ["Ga", 0.8333, 0.1667, 0.2312], ["N", 0.1667, 0.6667, 0.2455], ["N", 0.3333, 1.0, 0.2455], ["N", 0.1667, 0.1667, 0.2455], ["N", 0.3333, 0.5, 0.2455], ["N", 0.5, 0.8333, 0.2455], ["N", 0.5, 0.3333, 0.2455], ["N", 0.6667, 0.6667, 0.2455], ["N", 0.8333, 1.0, 0.2455], ["N", 0.6667, 0.1667, 0.2455], ["N", 0.8333, 0.5, 0.2455], ["N", 0.0, 0.8333, 0.2455], ["N", 1.0, 0.3333, 0.2455], ["H", 0.3333, 1.0, 0.2682], ["H", 0.1667, 0.1667, 0.2682], ["H", 0.3333, 0.5, 0.2682], ["H", 0.5, 0.8333, 0.2682], ["H", 0.6667, 0.6667, 0.2682], ["H", 0.6667, 0.1667, 0.2682], ["H", 0.8333, 0.5, 0.2682], ["H", 0.0, 0.8333, 0.2682], ["H", 1.0, 0.3333, 0.2682], ["O", 0.842, 0.3218, 0.9095], ["Hf", 0.0017, 0.8412, 0.6947], ["O", 0.323, 0.3825, 0.9115], ["O", 0.8984, 0.7127, 0.8628], ["Al", 0.8213, 0.5236, 0.7255], ["Al", 0.3597, 0.5596, 0.7802], ["Hf", 0.487, 0.9732, 0.8563], ["O", 0.0195, 0.5244, 0.867], ["Al", 0.8603, 0.3365, 0.8703], ["O", 0.5215, 0.1529, 0.827], ["O", 0.3829, 0.1878, 0.6648], ["Al", 0.8322, 0.8694, 0.7448], ["O", 0.8594, 0.9447, 0.8781], ["Hf", 0.3118, 0.9599, 0.9164], ["O", 0.84, 0.7221, 0.662], ["O", 0.773, 0.6248, 0.9623], ["Al", 0.6797, 0.6601, 0.6833], ["Al", 0.5509, 0.8867, 0.7525], ["Al", 0.569, 0.5911, 0.8317], ["Al", 0.2831, 0.1306, 0.8671], ["O", 0.3033, 0.6785, 0.6663], ["O", 0.4655, 0.9183, 0.9037], ["O", 0.8417, 0.2011, 0.9595], ["O", 0.3515, 0.212, 0.9597], ["O", 0.454, 0.4493, 0.7668], ["O", 0.9356, 0.2571, 0.851], ["O", 0.7855, 0.553, 0.7626], ["O", 0.0682, 0.8911, 0.8035], ["Al", 0.1209, 0.6427, 0.684], ["Al", 0.6204, 0.2082, 0.7389], ["O", 0.9052, 0.0278, 0.8134], ["O", 0.5318, 0.4976, 0.6645], ["O", 0.1368, 0.8008, 0.6655], ["O", 0.4465, 0.2984, 0.8666], ["O", 0.4746, 0.8212, 0.7183], ["O", 0.0097, 0.1812, 0.9157], ["O", 0.2212, 0.9598, 0.7129], ["Al", 0.0817, 0.0587, 0.8094], ["O", 0.1832, 0.7512, 0.9065], ["O", 0.5295, 0.9794, 0.9577], ["O", 0.092, 0.726, 0.77], ["O", 0.3099, 0.0281, 0.7699], ["Hf", 0.002, 0.3487, 0.9349], ["O", 0.6788, 0.8243, 0.9587], ["Al", 0.4717, 0.8042, 0.6808], ["O", 0.0182, 0.252, 0.7134], ["Al", 0.9074, 0.5765, 0.8501], ["Al", 0.5408, 0.8411, 0.9338], ["Al", 0.61, 0.4433, 0.7767], ["O", 0.4959, 0.6733, 0.9187], ["O", 0.8601, 0.2248, 0.6659], ["O", 0.4634, 0.7479, 0.7783], ["O", 0.4917, 0.1623, 0.9171], ["O", 0.2299, 0.4335, 0.7557], ["Al", 0.0721, 0.3988, 0.7388], ["O", 0.1782, 0.3613, 0.9596], ["O", 0.7906, 0.7869, 0.7106], ["O", 0.4965, 0.2391, 0.7156], ["Hf", 0.6626, 0.1436, 0.9267], ["Al", 0.1755, 0.6722, 0.9424], ["O", 0.663, 0.321, 0.6639], ["O", 0.6764, 0.5162, 0.7056], ["O", 0.6771, 0.1251, 0.8734], ["O", 0.6084, 0.1015, 0.7059], ["Al", 0.4811, 0.4399, 0.8914], ["O", 0.589, 0.4566, 0.9211], ["O", 0.8218, 0.7859, 0.7788], ["Al", 0.0338, 0.3666, 0.6809], ["Hf", 0.8157, 0.0597, 0.8513], ["Al", 0.7488, 0.8769, 0.8004], ["Al", 0.2108, 0.8742, 0.791], ["O", 0.2072, 0.8421, 0.9571], ["O", 0.1791, 0.1337, 0.8403], ["O", 0.173, 0.1577, 0.776], ["O", 0.3634, 0.8949, 0.8099], ["O", 0.6007, 0.4594, 0.8161], ["O", 0.2419, 0.2123, 0.7219], ["Hf", 0.4046, 0.0553, 0.6922], ["Al", 0.9302, 0.7139, 0.787], ["O", 0.478, 0.5286, 0.9624], ["O", 0.5901, 0.5836, 0.8697], ["O", 0.3255, 0.9958, 0.8696], ["O", 0.0118, 0.9519, 0.7348], ["O", 0.9795, 0.6539, 0.7083], ["Hf", 0.1853, 0.1997, 0.9339], ["Al", 0.2852, 0.3116, 0.7557], ["O", 0.7061, 0.9888, 0.9185], ["O", 0.7109, 0.7612, 0.831], ["O", 0.0214, 0.0213, 0.9572], ["O", 0.7565, 0.4021, 0.8549], ["Al", 0.4776, 0.0937, 0.7895], ["O", 0.0125, 0.4967, 0.6605], ["Al", 0.1921, 0.6326, 0.881], ["O", 0.2189, 0.5951, 0.7986], ["Al", 0.7713, 0.7498, 0.8723], ["O", 0.6475, 0.2853, 0.9606], ["O", 0.7829, 0.3467, 0.7202], ["O", 0.77, 0.7518, 0.9128], ["Al", 0.0551, 0.5618, 0.7876], ["O", 0.9433, 0.5917, 0.812], ["O", 0.9734, 0.4208, 0.7648], ["Al", 0.1172, 0.1874, 0.6937], ["Al", 0.5476, 0.3644, 0.6852], ["O", 0.6055, 0.7718, 0.666], ["O", 0.3282, 0.6733, 0.9589], ["O", 0.1864, 0.528, 0.914], ["Al", 0.5203, 0.3022, 0.9415], ["O", 0.0302, 0.5234, 0.9594], ["O", 0.6281, 0.9436, 0.8283], ["O", 0.1528, 0.3175, 0.665], ["O", 0.5777, 0.2721, 0.772], ["Al", 0.3453, 0.533, 0.9367], ["Al", 0.7377, 0.2447, 0.6868], ["Al", 0.1928, 0.0508, 0.7447], ["O", 0.3364, 0.7374, 0.8558], ["Al", 0.6448, 0.6333, 0.9404], ["O", 0.1183, 0.5106, 0.7078], ["Al", 0.5844, 0.3236, 0.8413], ["Al", 0.3705, 0.7279, 0.8167], ["O", 0.0447, 0.0285, 0.671], ["Hf", 0.8576, 0.9505, 0.9254], ["O", 0.7253, 0.9269, 0.7614], ["O", 0.2148, 0.0799, 0.9048], ["O", 0.4188, 0.5809, 0.8183], ["O", 0.5636, 0.049, 0.762], ["O", 0.4687, 0.9534, 0.6629]]}, "structure_after_r2scan": {"lattice_angstrom": [[9.567, 5.524, 0.0], [-9.567, 5.524, 0.0], [0.0, 0.0, 44.925]], "sites_fractional": [["Ga", 0.9965, 0.4967, 0.6205], ["Ga", 0.1608, 0.8264, 0.6249], ["Ga", 0.0026, 0.001, 0.6281], ["Ga", 0.1655, 0.3293, 0.6239], ["Ga", 0.3224, 0.6615, 0.6254], ["Ga", 0.3359, 0.1659, 0.6241], ["Ga", 0.4984, 0.4974, 0.624], ["Ga", 0.6575, 0.8224, 0.6261], ["Ga", 0.4934, 0.9907, 0.6227], ["Ga", 0.6637, 0.3308, 0.6229], ["Ga", 0.833, 0.6696, 0.6231], ["Ga", 0.8328, 0.1688, 0.6252], ["N", 0.163, 0.665, 0.6086], ["N", 0.3279, 0.9953, 0.6104], ["N", 0.1668, 0.1635, 0.611], ["N", 0.3306, 0.4983, 0.6113], ["N", 0.4949, 0.8251, 0.6099], ["N", 0.4985, 0.3318, 0.6091], ["N", 0.6634, 0.6639, 0.6093], ["N", 0.8304, 0.9964, 0.6142], ["N", 0.6632, 0.1613, 0.6105], ["N", 0.8293, 0.4996, 0.6097], ["N", 0.0009, 0.8376, 0.6104], ["N", 0.9988, 0.3286, 0.6089], ["Ga", 0.1674, 0.6676, 0.566], ["Ga", 0.332, 0.9992, 0.5669], ["Ga", 0.1664, 0.1657, 0.5672], ["Ga", 0.3331, 0.5003, 0.5672], ["Ga", 0.4995, 0.8316, 0.5668], ["Ga", 0.4997, 0.3333, 0.5663], ["Ga", 0.666, 0.6665, 0.5665], ["Ga", 0.8331, 0.999, 0.5683], ["Ga", 0.6665, 0.1658, 0.5667], ["Ga", 0.8324, 0.5004, 0.5663], ["Ga", 0.0008, 0.8349, 0.5671], ["Ga", 0.0, 0.3322, 0.5661], ["N", 0.0, 0.5, 0.5525], ["N", 0.1667, 0.8333, 0.5525], ["N", 0.0, 0.0, 0.5525], ["N", 0.1667, 0.3333, 0.5525], ["N", 0.3333, 0.6667, 0.5525], ["N", 0.3333, 0.1667, 0.5525], ["N", 0.5, 0.5, 0.5525], ["N", 0.6667, 0.8333, 0.5525], ["N", 0.5, 0.0, 0.5525], ["N", 0.6667, 0.3333, 0.5525], ["N", 0.8333, 0.6667, 0.5525], ["N", 0.8333, 0.1667, 0.5525], ["Ga", 0.0, 0.5, 0.5089], ["Ga", 0.1667, 0.8333, 0.5089], ["Ga", 0.0, 0.0, 0.5089], ["Ga", 0.1667, 0.3333, 0.5089], ["Ga", 0.3333, 0.6667, 0.5089], ["Ga", 0.3333, 0.1667, 0.5089], ["Ga", 0.5, 0.5, 0.5089], ["Ga", 0.6667, 0.8333, 0.5089], ["Ga", 0.5, 0.0, 0.5089], ["Ga", 0.6667, 0.3333, 0.5089], ["Ga", 0.8333, 0.6667, 0.5089], ["Ga", 0.8333, 0.1667, 0.5089], ["N", 0.1667, 0.6667, 0.4947], ["N", 0.3333, 1.0, 0.4947], ["N", 0.1667, 0.1667, 0.4947], ["N", 0.3333, 0.5, 0.4947], ["N", 0.5, 0.8333, 0.4947], ["N", 0.5, 0.3333, 0.4947], ["N", 0.6667, 0.6667, 0.4947], ["N", 0.8333, 1.0, 0.4947], ["N", 0.6667, 0.1667, 0.4947], ["N", 0.8333, 0.5, 0.4947], ["N", 0.0, 0.8333, 0.4947], ["N", 1.0, 0.3333, 0.4947], ["Ga", 0.1667, 0.6667, 0.4511], ["Ga", 0.3333, 1.0, 0.4511], ["Ga", 0.1667, 0.1667, 0.4511], ["Ga", 0.3333, 0.5, 0.4511], ["Ga", 0.5, 0.8333, 0.4511], ["Ga", 0.5, 0.3333, 0.4511], ["Ga", 0.6667, 0.6667, 0.4511], ["Ga", 0.8333, 1.0, 0.4511], ["Ga", 0.6667, 0.1667, 0.4511], ["Ga", 0.8333, 0.5, 0.4511], ["Ga", 0.0, 0.8333, 0.4511], ["Ga", 1.0, 0.3333, 0.4511], ["N", 0.0, 0.5, 0.4369], ["N", 0.1667, 0.8333, 0.4369], ["N", 0.0, 0.0, 0.4369], ["N", 0.1667, 0.3333, 0.4369], ["N", 0.3333, 0.6667, 0.4369], ["N", 0.3333, 0.1667, 0.4369], ["N", 0.5, 0.5, 0.4369], ["N", 0.6667, 0.8333, 0.4369], ["N", 0.5, 0.0, 0.4369], ["N", 0.6667, 0.3333, 0.4369], ["N", 0.8333, 0.6667, 0.4369], ["N", 0.8333, 0.1667, 0.4369], ["Ga", 0.0, 0.5, 0.3933], ["Ga", 0.1667, 0.8333, 0.3933], ["Ga", 0.0, 0.0, 0.3933], ["Ga", 0.1667, 0.3333, 0.3933], ["Ga", 0.3333, 0.6667, 0.3933], ["Ga", 0.3333, 0.1667, 0.3933], ["Ga", 0.5, 0.5, 0.3933], ["Ga", 0.6667, 0.8333, 0.3933], ["Ga", 0.5, 0.0, 0.3933], ["Ga", 0.6667, 0.3333, 0.3933], ["Ga", 0.8333, 0.6667, 0.3933], ["Ga", 0.8333, 0.1667, 0.3933], ["N", 0.1667, 0.6667, 0.3791], ["N", 0.3333, 1.0, 0.3791], ["N", 0.1667, 0.1667, 0.3791], ["N", 0.3333, 0.5, 0.3791], ["N", 0.5, 0.8333, 0.3791], ["N", 0.5, 0.3333, 0.3791], ["N", 0.6667, 0.6667, 0.3791], ["N", 0.8333, 1.0, 0.3791], ["N", 0.6667, 0.1667, 0.3791], ["N", 0.8333, 0.5, 0.3791], ["N", 0.0, 0.8333, 0.3791], ["N", 1.0, 0.3333, 0.3791], ["H", 0.3333, 1.0, 0.3563], ["H", 0.1667, 0.1667, 0.3563], ["H", 0.3333, 0.5, 0.3563], ["H", 0.5, 0.8333, 0.3563], ["H", 0.6667, 0.6667, 0.3563], ["H", 0.6667, 0.1667, 0.3563], ["H", 0.8333, 0.5, 0.3563], ["H", 0.0, 0.8333, 0.3563], ["H", 1.0, 0.3333, 0.3563], ["Ga", 0.0041, 0.5062, 0.0009], ["Ga", 0.1737, 0.8395, 0.9981], ["Ga", 0.0032, 0.0013, 0.9989], ["Ga", 0.171, 0.3398, 0.0016], ["Ga", 0.3365, 0.6696, 0.0008], ["Ga", 0.3404, 0.175, 0.001], ["Ga", 0.5028, 0.5073, 0.0016], ["Ga", 0.6707, 0.8329, 0.0001], ["Ga", 0.5071, 0.0001, 0.9986], ["Ga", 0.6726, 0.3339, 0.0002], ["Ga", 0.8269, 0.6623, 0.9992], ["Ga", 0.8349, 0.1707, 0.0006], ["N", 0.171, 0.6733, 0.0143], ["N", 0.3403, 0.0059, 0.0127], ["N", 0.1694, 0.1696, 0.0137], ["N", 0.3331, 0.5035, 0.0158], ["N", 0.5036, 0.8341, 0.0142], ["N", 0.5068, 0.34, 0.0144], ["N", 0.6677, 0.6707, 0.0165], ["N", 0.8378, 0.0036, 0.0133], ["N", 0.6681, 0.1654, 0.0151], ["N", 0.8368, 0.5, 0.0145], ["N", 0.0024, 0.8333, 0.0121], ["N", 0.0029, 0.3373, 0.0145], ["Ga", 0.1674, 0.6678, 0.0576], ["Ga", 0.3346, 0.0004, 0.057], ["Ga", 0.1666, 0.1668, 0.0576], ["Ga", 0.3335, 0.5008, 0.0584], ["Ga", 0.5008, 0.8335, 0.0575], ["Ga", 0.5015, 0.3347, 0.0577], ["Ga", 0.6669, 0.6674, 0.0585], ["Ga", 0.8337, 0.0002, 0.0572], ["Ga", 0.6664, 0.1661, 0.0579], ["Ga", 0.8335, 0.5, 0.0576], ["Ga", 0.0001, 0.8328, 0.0566], ["Ga", 0.0002, 0.334, 0.0579], ["N", 0.0, 0.5, 0.0721], ["N", 0.1667, 0.8333, 0.0721], ["N", 0.0, 0.0, 0.0721], ["N", 0.1667, 0.3333, 0.0721], ["N", 0.3333, 0.6667, 0.0721], ["N", 0.3333, 0.1667, 0.0721], ["N", 0.5, 0.5, 0.0721], ["N", 0.6667, 0.8333, 0.0721], ["N", 0.5, 0.0, 0.0721], ["N", 0.6667, 0.3333, 0.0721], ["N", 0.8333, 0.6667, 0.0721], ["N", 0.8333, 0.1667, 0.0721], ["Ga", 0.0, 0.5, 0.1156], ["Ga", 0.1667, 0.8333, 0.1156], ["Ga", 0.0, 0.0, 0.1156], ["Ga", 0.1667, 0.3333, 0.1156], ["Ga", 0.3333, 0.6667, 0.1156], ["Ga", 0.3333, 0.1667, 0.1156], ["Ga", 0.5, 0.5, 0.1156], ["Ga", 0.6667, 0.8333, 0.1156], ["Ga", 0.5, 0.0, 0.1156], ["Ga", 0.6667, 0.3333, 0.1156], ["Ga", 0.8333, 0.6667, 0.1156], ["Ga", 0.8333, 0.1667, 0.1156], ["N", 0.1667, 0.6667, 0.1299], ["N", 0.3333, 1.0, 0.1299], ["N", 0.1667, 0.1667, 0.1299], ["N", 0.3333, 0.5, 0.1299], ["N", 0.5, 0.8333, 0.1299], ["N", 0.5, 0.3333, 0.1299], ["N", 0.6667, 0.6667, 0.1299], ["N", 0.8333, 1.0, 0.1299], ["N", 0.6667, 0.1667, 0.1299], ["N", 0.8333, 0.5, 0.1299], ["N", 0.0, 0.8333, 0.1299], ["N", 1.0, 0.3333, 0.1299], ["Ga", 0.1667, 0.6667, 0.1734], ["Ga", 0.3333, 1.0, 0.1734], ["Ga", 0.1667, 0.1667, 0.1734], ["Ga", 0.3333, 0.5, 0.1734], ["Ga", 0.5, 0.8333, 0.1734], ["Ga", 0.5, 0.3333, 0.1734], ["Ga", 0.6667, 0.6667, 0.1734], ["Ga", 0.8333, 1.0, 0.1734], ["Ga", 0.6667, 0.1667, 0.1734], ["Ga", 0.8333, 0.5, 0.1734], ["Ga", 0.0, 0.8333, 0.1734], ["Ga", 1.0, 0.3333, 0.1734], ["N", 0.0, 0.5, 0.1877], ["N", 0.1667, 0.8333, 0.1877], ["N", 0.0, 0.0, 0.1877], ["N", 0.1667, 0.3333, 0.1877], ["N", 0.3333, 0.6667, 0.1877], ["N", 0.3333, 0.1667, 0.1877], ["N", 0.5, 0.5, 0.1877], ["N", 0.6667, 0.8333, 0.1877], ["N", 0.5, 0.0, 0.1877], ["N", 0.6667, 0.3333, 0.1877], ["N", 0.8333, 0.6667, 0.1877], ["N", 0.8333, 0.1667, 0.1877], ["Ga", 0.0, 0.5, 0.2312], ["Ga", 0.1667, 0.8333, 0.2312], ["Ga", 0.0, 0.0, 0.2312], ["Ga", 0.1667, 0.3333, 0.2312], ["Ga", 0.3333, 0.6667, 0.2312], ["Ga", 0.3333, 0.1667, 0.2312], ["Ga", 0.5, 0.5, 0.2312], ["Ga", 0.6667, 0.8333, 0.2312], ["Ga", 0.5, 0.0, 0.2312], ["Ga", 0.6667, 0.3333, 0.2312], ["Ga", 0.8333, 0.6667, 0.2312], ["Ga", 0.8333, 0.1667, 0.2312], ["N", 0.1667, 0.6667, 0.2455], ["N", 0.3333, 1.0, 0.2455], ["N", 0.1667, 0.1667, 0.2455], ["N", 0.3333, 0.5, 0.2455], ["N", 0.5, 0.8333, 0.2455], ["N", 0.5, 0.3333, 0.2455], ["N", 0.6667, 0.6667, 0.2455], ["N", 0.8333, 1.0, 0.2455], ["N", 0.6667, 0.1667, 0.2455], ["N", 0.8333, 0.5, 0.2455], ["N", 0.0, 0.8333, 0.2455], ["N", 1.0, 0.3333, 0.2455], ["H", 0.3333, 1.0, 0.2682], ["H", 0.1667, 0.1667, 0.2682], ["H", 0.3333, 0.5, 0.2682], ["H", 0.5, 0.8333, 0.2682], ["H", 0.6667, 0.6667, 0.2682], ["H", 0.6667, 0.1667, 0.2682], ["H", 0.8333, 0.5, 0.2682], ["H", 0.0, 0.8333, 0.2682], ["H", 1.0, 0.3333, 0.2682], ["O", 0.8396, 0.3165, 0.909], ["Hf", 0.991, 0.8329, 0.695], ["O", 0.3195, 0.3784, 0.9112], ["O", 0.8915, 0.708, 0.8628], ["Al", 0.8094, 0.515, 0.7255], ["Al", 0.3468, 0.5479, 0.7805], ["Hf", 0.4837, 0.9649, 0.8558], ["O", 0.0144, 0.5219, 0.8669], ["Al", 0.8609, 0.3355, 0.87], ["O", 0.5157, 0.145, 0.8266], ["O", 0.3746, 0.1812, 0.6648], ["Al", 0.82, 0.8594, 0.7452], ["O", 0.8508, 0.94, 0.8778], ["Hf", 0.3088, 0.9548, 0.9161], ["O", 0.8305, 0.7139, 0.6622], ["O", 0.7609, 0.6126, 0.9629], ["Al", 0.6703, 0.6517, 0.6835], ["Al", 0.5378, 0.8764, 0.7525], ["Al", 0.5607, 0.5835, 0.8316], ["Al", 0.2798, 0.1228, 0.8665], ["O", 0.2958, 0.6703, 0.6664], ["O", 0.4622, 0.9116, 0.9041], ["O", 0.842, 0.2018, 0.9599], ["O", 0.3476, 0.207, 0.9595], ["O", 0.4436, 0.4406, 0.767], ["O", 0.9361, 0.2548, 0.8513], ["O", 0.7741, 0.5443, 0.7624], ["O", 0.0599, 0.8821, 0.8028], ["Al", 0.111, 0.6348, 0.6847], ["Al", 0.6103, 0.1987, 0.739], ["O", 0.9001, 0.0216, 0.8128], ["O", 0.5227, 0.4908, 0.6644], ["O", 0.1283, 0.7926, 0.6656], ["O", 0.4428, 0.2902, 0.8664], ["O", 0.4613, 0.814, 0.7182], ["O", 0.0066, 0.1772, 0.9157], ["O", 0.2099, 0.9509, 0.7128], ["Al", 0.075, 0.0499, 0.8091], ["O", 0.1805, 0.7466, 0.9061], ["O", 0.5293, 0.9772, 0.9581], ["O", 0.08, 0.7136, 0.7696], ["O", 0.3, 0.0171, 0.7693], ["Hf", 0.9993, 0.3451, 0.9346], ["O", 0.6773, 0.8202, 0.9589], ["Al", 0.4632, 0.7974, 0.6809], ["O", 0.0079, 0.2432, 0.7133], ["Al", 0.8998, 0.5718, 0.85], ["Al", 0.5377, 0.8372, 0.934], ["Al", 0.5996, 0.4345, 0.7767], ["O", 0.4954, 0.6693, 0.919], ["O", 0.851, 0.2193, 0.6659], ["O", 0.4461, 0.736, 0.7776], ["O", 0.4885, 0.1564, 0.9173], ["O", 0.218, 0.4224, 0.7559], ["Al", 0.0595, 0.3877, 0.7393], ["O", 0.1766, 0.3581, 0.9593], ["O", 0.7802, 0.7778, 0.7108], ["O", 0.4858, 0.2301, 0.7155], ["Hf", 0.6604, 0.1396, 0.9267], ["Al", 0.1744, 0.6686, 0.9419], ["O", 0.6541, 0.3151, 0.664], ["O", 0.6648, 0.5074, 0.7057], ["O", 0.6725, 0.1149, 0.873], ["O", 0.5979, 0.0935, 0.7057], ["Al", 0.4764, 0.4319, 0.8909], ["O", 0.5842, 0.4506, 0.9207], ["O", 0.8109, 0.7776, 0.7792], ["Al", 0.0244, 0.3592, 0.6813], ["Hf", 0.8137, 0.0581, 0.8505], ["Al", 0.738, 0.8719, 0.801], ["Al", 0.2009, 0.8625, 0.7902], ["O", 0.206, 0.8385, 0.957], ["O", 0.1755, 0.1246, 0.8396], ["O", 0.1655, 0.1486, 0.7757], ["O", 0.3528, 0.8849, 0.8097], ["O", 0.5926, 0.4512, 0.8161], ["O", 0.231, 0.2029, 0.7217], ["Hf", 0.3939, 0.0469, 0.6923], ["Al", 0.9199, 0.7062, 0.7869], ["O", 0.4734, 0.5225, 0.9623], ["O", 0.5825, 0.577, 0.8696], ["O", 0.3243, 0.9899, 0.8695], ["O", 0.0001, 0.9413, 0.735], ["O", 0.9682, 0.6453, 0.7083], ["Hf", 0.1826, 0.1955, 0.9334], ["Al", 0.276, 0.3027, 0.7554], ["O", 0.7041, 0.9855, 0.9193], ["O", 0.7026, 0.7535, 0.8312], ["O", 0.0186, 0.0186, 0.9571], ["O", 0.7516, 0.3951, 0.8548], ["Al", 0.4669, 0.0843, 0.7893], ["O", 0.0067, 0.4907, 0.6606], ["Al", 0.1878, 0.6279, 0.8807], ["O", 0.2045, 0.5825, 0.7994], ["Al", 0.7641, 0.7449, 0.8719], ["O", 0.6441, 0.2816, 0.9607], ["O", 0.7726, 0.3388, 0.7201], ["O", 0.7665, 0.7469, 0.9127], ["Al", 0.0416, 0.5501, 0.7877], ["O", 0.9313, 0.5832, 0.8119], ["O", 0.9603, 0.4065, 0.7656], ["Al", 0.1073, 0.1794, 0.6936], ["Al", 0.5363, 0.3558, 0.6852], ["O", 0.5982, 0.7666, 0.6661], ["O", 0.3273, 0.6709, 0.9587], ["O", 0.1839, 0.5247, 0.9139], ["Al", 0.517, 0.2974, 0.9413], ["O", 0.0297, 0.5208, 0.9594], ["O", 0.6265, 0.939, 0.8267], ["O", 0.1427, 0.3099, 0.665], ["O", 0.5663, 0.2632, 0.7717], ["Al", 0.3427, 0.5285, 0.9366], ["Al", 0.7272, 0.2372, 0.6868], ["Al", 0.1817, 0.041, 0.7447], ["O", 0.3324, 0.731, 0.8557], ["Al", 0.6392, 0.6282, 0.94], ["O", 0.1063, 0.5016, 0.7085], ["Al", 0.5796, 0.3157, 0.841], ["Al", 0.3576, 0.7172, 0.8163], ["O", 0.0357, 0.0209, 0.6708], ["Hf", 0.8543, 0.9457, 0.925], ["O", 0.7115, 0.9158, 0.7614], ["O", 0.2118, 0.0756, 0.9043], ["O", 0.4103, 0.5735, 0.8182], ["O", 0.5538, 0.0403, 0.7618], ["O", 0.459, 0.946, 0.6627]]}, "definitions": "The barrier for holes is the channel's valence edge less the insulator's, and that for electrons is the insulator's conduction edge less the channel's. By our own rule, the glass's valence edge passes over one filled level for every 20 anions, which in oxides usually puts it 0.2 to 0.7 eV under the highest, and with nitrogen can put it further. Its conduction edge passes over up to as many empty levels that are spread over fewer than ten atoms.", "run_times": ["r²SCAN and HSE06 on the channel's crystal (4 atoms): 11 s on 16 vCPUs (Intel Xeon).", "melt, quench and vibrations of the glass with PET-MAD, 6 runs (117 atoms): 940 to 1,363 s each on 4 vCPUs (Intel Xeon).", "r²SCAN relaxation of the glass in the DFT code, 6 runs (117 atoms): 84 to 136 s each on 16 vCPUs (AMD EPYC).", "levels of the glass in the DFT code, once with HSE06 and twice with dielectric-dependent PBE0, 6 runs (117 atoms): 218 to 411 s each on 16 vCPUs (AMD EPYC).", "melt and quench of the insulator on the channel with PET-MAD, 10 runs (294 atoms): 1,161 to 2,501 s each on 16 vCPUs (AMD EPYC).", "r²SCAN relaxation of the stack in the DFT code, 10 runs (384 atoms): 288 to 586 s each on 16 vCPUs (AMD EPYC, Intel Xeon)."]}